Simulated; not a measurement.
{"formula": "AgBiO2", "space_group": "C2/m", "property": "effective masses", "method": {"name": "r²SCAN without spin–orbit coupling or phonons, as the bare bands' conductivity masses, averaged over each edge's carriers at 300 K", "program": "The DFT code and BoltzTraP2 26.3.1", "known_error": "In our tests against HSE06 with spin–orbit coupling, r²SCAN's mean masses were 8% off for the electrons of 12 semiconductors and 13% off for the holes of nine, which were mostly too light."}, "notes": ["A carrier's mass is the harmonic mean over directions.", "The distance to the next band is the least at one k-point, among the states within 0.1 eV of the edge.", "Spin–orbit coupling on its heavy atoms can change the masses markedly.", "Coordinates of k are in the reciprocal axes of the conventional cell.", "The remaining notes are on the crystal's structure and ground state.", "r²SCAN puts Cu's and Ag's filled d levels too high, so such a compound's gap is typically 0.8 to 1.5 eV too narrow, and can close.", "With spin–orbit coupling a gap in r²SCAN is usually too narrow, so it needn't be nearer the real one than the gap without."], "caution": "The crystal's structure or ground state is in some doubt; see the notes after the results.", "values": {"electron_mass_mₑ": 0.49, "electron_masses_by_direction_mₑ": {"along b": 0.37, "at 4° from c": 0.38, "at 4° from the normal to the bc plane": 1.2}, "electron_density_of_states_mass_mₑ": 0.54, "effective_density_of_conduction_states_at_300_K_per_cm3": 1e+19, "conduction_bottom_at": "Γ", "distance_to_the_next_conduction_band_eV": 1.09, "hole_mass_mₑ": 2.5, "hole_masses_by_direction_mₑ": {"at 23° from the normal to the ab plane": 1.8, "along b": 2.7, "at 4° from [10−1]": 3.8}, "hole_density_of_states_mass_mₑ": 4.4, "effective_density_of_valence_states_at_300_K_per_cm3": 2.4e+20, "valence_top_at": "near k = (0, 0.53, 0)", "distance_to_the_next_valence_band_eV": 0.01}, "structure": {"cell": {"a": 12.486, "b": 3.522, "c": 6.773, "beta": 97.21}, "sites": [["Ag", "2a", 0, 0, 0], ["Ag", "2d", 0, 0.5, 0.5], ["Bi", "4i", 0.246, 0, 0.7359], ["O", "4i", 0.1572, 0, 0.1377], ["O", "4i", 0.335, 0, 0.4868]], "relaxed_in": "r²SCAN", "starting_structure": "a calculated one from the Alexandria database"}, "ground_state": {"method": "r²SCAN", "program": "dft", "energy_above_hull_meV_per_atom": 51, "magnetic_order": "none"}, "notes_on_the_results": {"notes": ["The remaining notes are on the crystal's structure and ground state.", "Another structure of this formula, one from the Materials Project in space group P2_1/m, lies 38 meV per atom below the crystal."]}, "run_times": {"this_property": ["r²SCAN single point with band energies, 2 runs (8 atoms, 80 k-points): 6 s (bands at 1 k-point) and 16 s (bands at 112 k-points) on 4 vCPUs (Intel Xeon).", "r²SCAN single point with band energies, 4 runs (8 atoms, 80 k-points): from 6 s (bands at 289 k-points) to 13 s (bands at 262 k-points) on 16 vCPUs (Intel Xeon), summing to 42 s.", "BoltzTraP2, band interpolation and Boltzmann transport (8 atoms, 4 bands, 623 irreducible k-points): 13 s on 4 vCPUs (AMD EPYC).", "Together these used 14 vCPU-minutes."]}}